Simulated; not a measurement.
{"formula": "NaAu(IO3)4", "space_group": "P1", "property": "point defect", "of": {"defect": "Er on Na's site"}, "method": {"name": "r²SCAN supercell at one k-point, searched from several starting structures in PBEsol, corrected for its size, and set against HSE06's band edges, with the 4f electrons of Er held in the core, as many as Er³⁺ has", "program": "VASP 6.6.1, with our DFT code for the band edges and the permittivity, and pydefect 0.10.1 for the correction", "known_error": "This sort of defect wasn't checked systematically, but donors' levels deeper than 0.1 eV were 0.4 eV from measured ones on average, and anion vacancies' 0.6 eV; any level at which the 4f shell of Er gains or loses an electron is missing, and so is any charge that needs one; formation energies were 0.5 eV off for Schottky and Frenkel pairs, nearly all in halides, and a like calculation of neutral oxygen vacancies was 0.8 eV off."}, "notes": ["Charges from +2 to 0 were calculated, in a supercell of 72 atoms whose images lie 10.4 Å apart. There, at one mean-value k-point, away from Γ, VASP relaxed eleven defect structures with PBEsol, and then, with r²SCAN, the best at each charge that the defect held. A relaxation stops, often at its first step in the second functional, once it is predicted to gain under 4 meV more in the first or 8 meV in the second, and that gain is counted. One that runs out of steps may have up to 50 meV left. The size correction (after Kumagai and Oba) uses a static permittivity of 7.1 to 10.3 by axis.", "Only the nearest neighbours are listed, so longer bonds may be left out.", "The remaining notes are on the crystal's structure and ground state.", "A real form can lie above another if it is made at high pressure or temperature. DFT can also misrank two forms, as r²SCAN puts rutile above anatase, and hcp Co above bcc.", "In our tests on compounds of Rh, Ir, Pd, Pt or Au with oxygen or a halogen, the gap in r²SCAN was typically 30 to 50% narrower than HSE06's, which may itself be too wide."], "caution": "Some of these results are doubtful; see the notes after them.", "values": {"stable_charges": null, "transition_levels": null, "formation_energy_with_fermi_level_at_valence_band_top_eV": null, "formation_energy_with_fermi_level_in_mid_gap_eV": null}, "structure": {"cell": {"a": 5.56, "b": 7.022, "c": 8.223, "alpha": 106.17, "beta": 95.71, "gamma": 110.17}, "sites": [["Na", "1a", -0.0083, -0.007, 0.0094], ["Au", "1a", 0.2297, 0.0044, 0.464], ["I", "1a", 0.3263, 0.6311, 0.1607], ["I", "1a", 0.331, 0.7065, 0.6967], ["I", "1a", 0.6397, 0.3518, 0.8476], ["I", "1a", 0.708, 0.3058, 0.3309], ["O", "1a", 0.0369, 0.382, 0.0881], ["O", "1a", 0.089, 0.7833, 0.5749], ["O", "1a", 0.1112, 0.7863, 0.2296], ["O", "1a", 0.1803, 0.7228, 0.8811], ["O", "1a", 0.3134, 0.233, 0.691], ["O", "1a", 0.3508, 0.2209, 0.3452], ["O", "1a", 0.4657, 0.6452, 0.3725], ["O", "1a", 0.4893, 0.3127, 0.0283], ["O", "1a", 0.6051, 0.9645, 0.7715], ["O", "1a", 0.6492, 0.6214, 0.8821], ["O", "1a", 0.7081, 0.046, 0.221], ["O", "1a", 0.8456, 0.3395, 0.5509]], "relaxed_in": "r²SCAN", "starting_structure": "a measured one from the Crystallography Open Database"}, "ground_state": {"method": "r²SCAN", "program": "our DFT code", "energy_above_hull_meV_per_atom": 7, "magnetic_order": "none"}, "notes_on_the_results": {"notes": ["The band edges are HSE06's, by our DFT code, 3.6 eV apart. Aligned by the mean electrostatic potential, HSE06's valence-band top lies 0.65 eV below r²SCAN's, and its conduction-band bottom 0.41 eV above r²SCAN's, whose gap is 2.53 eV with the supercell's settings. These values leave out spin–orbit coupling, which hardly changes the ground state's gap. Unless it is said below, a deep level stays put while those edges move, so its depth changes by that edge's shift.", "The defect's levels aren't settled, since at a charge of 0 a run didn't finish or didn't settle.", "The study goes on without counting those runs of the defect, so none of the numbers below is settled. As the Fermi level rises through the gap, the defect's charge goes from +2 to +1, then 0. (+2/+1) lies 2.27 eV above the valence-band top and 1.33 eV below the conduction-band bottom. (+1/0) lies 2.89 eV above the valence-band top and 0.71 eV below the conduction-band bottom.", "At a charge of +2, it has 8 O at 2.29 to 2.55 Å, where Na had 8 O at 2.49 to 2.90 Å. At a charge of +1, with one unpaired electron and 55% of the atoms' spin on one Au, it has 8 O at 2.30 to 2.56 Å, where Na had 8 O at 2.49 to 2.90 Å. At a charge of 0, it has 8 O at 2.30 to 2.60 Å, where Na had 8 O at 2.49 to 2.90 Å, and lies 0.3 Å off the site.", "Formation energy, not settled: 1.22 eV with the Fermi level in mid-gap (−2.37 eV at the valence-band top and 2.78 eV at the conduction-band bottom), with chemical potentials, counted from the elements at 0 K, of −11.27 eV for Er and −3.90 eV for Na, in equilibrium with solid Au₂O₃ from the Materials Project, solid ErI₃O₉ from the Materials Project and solid NaIO₃ from the Materials Project. By these energies the crystal can't form from I₂ and O₂ at 1000 K and 1 bar (−1.06 eV for I and −1.10 eV for O), so the growth that needs the least of those gases is taken, whether or not it is the best. Where the energy is below zero, the defect would form until it had moved the Fermi level.", "At a charge of +1 the defect can capture a hole from the valence-band top, which frees 2.27 eV. Its luminescence isn't settled, since its levels aren't, so these numbers are only for information. The atoms then move, by 4.4 amu^½ Å in mass-weighted distance, and give 0.96 eV to phonons, so the emission peaks at 1.30 eV. Of that relaxation, 0.16 eV is the correction for the cell's size, mostly for the ions' polarisation beyond it. The motion and its forces are only those within the cell. By the forces that set off that motion, the phonons' mean energy is 58 meV, and so the Huang–Rhys factor is 17. That makes the band 0.56 eV wide at half its height in the cold, and 0.62 eV at 300 K. The two states' parabolas cross 0.44 eV up, which is the classical barrier to capture without light. Any error in HSE06's gap passes into these energies.", "At a charge of 0 at least one starting structure didn't settle, or rearranged the whole cell, and is left out. The 4f electrons of Er are held in the core, so any band edge, level or trapping that they would bring is left out. No run was made at a negative charge, since the search stops where PBEsol shows no level of the defect's own for more electrons, so such a state isn't ruled out.", "The remaining notes are on the crystal's structure and ground state.", "The crystal lies 7 meV per atom above another structure of this formula, a measured one (COD 4336341) in space group P2_1/c."]}, "run_times": {"this_property": ["Our DFT code, r²SCAN single point (18 atoms, 48 k-points): 43 s on 4 vCPUs (Intel Xeon).", "Our DFT code, HSE06 single point with band energies (18 atoms, 48 k-points, bands at 5 k-points): 3.5 min on 16 vCPUs (AMD EPYC).", "Our DFT code, r²SCAN single point with band energies (18 atoms, 72 k-points, bands at 4 k-points): 12 s on 16 vCPUs (AMD EPYC).", "Our DFT code, r²SCAN DFPT Γ-point phonons, permittivity and Born charges with their ground state (18 atoms, 60 k-points, further k-points of its own for the field's response): 1.8 min on 16 vCPUs (AMD EPYC).", "pydefect, finite-size charge corrections, 10 runs: 2 to 4 s each on 4 vCPUs (AMD EPYC), summing to 31 s.", "Its runs, timed or not, include those on the perfect crystal, and any on an element, but not those behind its hull of competing phases."]}}